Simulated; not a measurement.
{"formula": "BaAgF4", "space_group": "I4/mcm", "property": "dielectric response", "method": {"name": "r²SCAN finite displacements for the vibrations and the Born charges, by forces and Berry phases, and HSE06 perturbation theory for the electronic permittivity, at 0 K, in its magnetic order", "program": "dft", "known_error": "In our tests of this method on magnetic insulators in which HSE06 gave a value, most of them with a U, the electronic permittivity was typically 5% from the measured one (12 crystals, whose mean errors reached 10%), and the static one typically 7% (15, many measured at room temperature, whose mean errors reached 21%), but no tested crystal had a moment on a 4d or 5d metal."}, "notes": ["Perturbation theory here doesn't take r²SCAN with spin, so the electronic permittivity is HSE06's, on the same structure.", "The indices and the reflectance, at normal incidence, hold well below the gap and above the vibrations, and the polarisability is by Clausius and Mossotti's relation. A single permittivity is a mean over directions, and the single index and the reflectance follow from the mean electronic permittivity. The principal indices are listed lowest first, and the birefringence is their spread.", "Tensors have x along a and y in the plane of a and b, and a Born tensor is that of the atom at its site's listed position, with a row for each direction of the field.", "The listed frequencies are harmonic, at Γ and transverse, with each degenerate set given once. Stability away from Γ wasn't calculated.", "The remaining notes are on the crystal's structure and ground state.", "r²SCAN can choose the wrong magnetic order, or give one to a crystal that really has none."], "caution": "Some of these results are doubtful; see the notes after them.", "structure": {"cell": {"a": 6.078, "c": 11.474}, "sites": [["Ag", "4d", 0, 0.5, 0], ["Ba", "4a", 0, 0, 0.25], ["F", "16l", 0.1766, 0.6766, 0.125]], "relaxed_in": "r²SCAN", "starting_structure": "a calculated one, made by putting other elements into a structure from the Materials Project or the Crystallography Open Database and relaxing it with the learned potential PET-OMat"}, "values": {"static_permittivity": 7.33, "electronic_permittivity": 2.51, "ionic_permittivity": 4.82, "refractive_index": 1.58, "principal_refractive_indices": [1.562, 1.562, 1.628], "birefringence": 0.066, "reflectance_below_the_gap": 0.051, "electronic_polarisability_Å3_per_formula_unit": 8.47, "static_permittivity_tensor": [[7.66, 0, 0], [0, 7.66, 0], [0, 0, 6.69]], "electronic_permittivity_tensor": [[2.44, 0, 0], [0, 2.44, 0], [0, 0, 2.65]], "born_charges_e": [{"site": "Ag", "mean": 1.99, "tensor": [[1.83, 0.62, 0], [0.62, 1.83, 0], [0, 0, 2.31]]}, {"site": "Ba", "mean": 2.79, "tensor": [[2.75, 0, 0], [0, 2.75, 0], [0, 0, 2.87]]}, {"site": "F", "mean": -1.19, "tensor": [[-1.14, -0.04, -0.4], [-0.04, -1.14, -0.4], [-0.38, -0.38, -1.29]]}], "infrared_active_frequencies_cm-1": [64, 105, 128, 149, 186, 240, 394, 404], "permittivity_that_each_adds": [1.42, 0.61, 0.27, 0.69, 0.26, 0.87, 0.39, 0.32], "other_optical_frequencies_cm-1": [48, 78, 87, 136, 168, 176, 187, 188, 200, 207, 224, 285, 320, 395, 435, 436], "highest_polar_longitudinal_frequency_cm-1": 483}, "ground_state": {"method": "r²SCAN", "program": "dft", "energy_above_hull_meV_per_atom": 0, "magnetic_order": "antiferromagnetic"}, "notes_on_the_results": {"notes": ["Of the 4.82 that the ions add to the mean permittivity, 1.42 comes from the vibration at 64 cm⁻¹ (kinetic energy 74% Ag and 26% F), 0.87 from that at 240 cm⁻¹ (88% F) and 0.69 from that at 149 cm⁻¹ (57% Ba, 27% Ag and 16% F). The polar vibrations' mean frequency, weighted by what each adds and taken over inverse squares, is 100 cm⁻¹.", "The lowest optical vibration's kinetic energy is 91% F, and the highest one's 100% F.", "Where the gap without exact exchange is narrow or closed, as it is here, HSE06's electronic permittivity can be far off.", "The structure's symmetry forbids piezoelectricity.", "For comparison, the crystal was relaxed again and calculated wholly in PBEsol, with a U of 5 eV on Ag. Its volume there is 1.4% smaller. Its gap on the k-mesh is then 1.71 eV. That gives a mean electronic permittivity of 2.85 and a static one of 8.00, with the lowest vibration at 52 cm⁻¹. That relaxation, and any run in PBEsol with phonons or Berry phases, count in this record's times, but not in its values.", "The remaining notes are on the crystal's structure and ground state.", "Without a U, the gap in r²SCAN of a compound with moments on an open d shell can be several times too narrow."]}, "run_times": {"this_property": ["r²SCAN finite-difference Γ-point phonons with their ground state (24 atoms, 75 k-points, spin-polarised): 2.5 min on 16 vCPUs (AMD EPYC).", "r²SCAN single point with Berry-phase polarisation, 9 runs (24 atoms, 144 k-points, spin-polarised): 11 to 73 s each on 16 vCPUs (AMD EPYC), summing to 6.9 min.", "HSE06 single point (24 atoms, 18 k-points, spin-polarised): 33 s on 16 vCPUs (AMD EPYC).", "HSE06 DFPT permittivity and Born charges with their ground state (24 atoms, 18 k-points, further k-points of its own for the field's response, spin-polarised): 3.2 min on 32 vCPUs (AMD EPYC).", "PBEsol+U single point, 5 runs (24 atoms, spin-polarised): from 16 s (18 k-points, light settings) to 38 s (100 k-points) on 4 vCPUs (AMD EPYC), summing to 2.0 min.", "PBEsol+U search for the lowest filling of the orbitals, 2 runs (24 atoms, 8 k-points, spin-polarised, light settings): 14 to 21 s each on 4 vCPUs (AMD EPYC).", "PBEsol+U relaxation (24 atoms, 32 k-points, spin-polarised, 5 steps): 15 s on 16 vCPUs (AMD EPYC).", "PBEsol+U single point with band energies, 2 runs (24 atoms, 100 k-points, spin-polarised): 17 s (bands at 25 k-points) and 19 s (bands at 28 k-points) on 16 vCPUs (AMD EPYC).", "PBEsol+U DFPT Γ-point phonons, permittivity and Born charges with their ground state (24 atoms, 75 k-points, further k-points of its own for the field's response, spin-polarised): 3.6 min on 16 vCPUs (AMD EPYC).", "Together these used 5.7 vCPU-hours."]}}